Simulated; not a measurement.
{"formula": "SrNiTeO6", "space_group": "P312", "property": "band gap under pressure", "method": {"name": "r²SCAN+U (U = 2.4 eV on Ni), from cells of slightly less and more volume with the shape and atoms relaxed, at 0 K", "program": "dft", "known_error": "In our tests of r²SCAN on nine mostly stiff crystals without moments, the gap's dE/d ln V was on average 1.0 eV from the measured one and its dE/dP 7 meV per GPa, though a soft crystal's error per GPa can be many times that."}, "notes": ["The slopes leave out spin–orbit coupling, which can change them.", "The remaining notes are on the crystal's structure and ground state.", "In a compound of low-spin Fe, Co or Ni without moments, the gap in r²SCAN+U can be too wide as well as too narrow."], "structure": {"cell": {"a": 5.012, "c": 5.459}, "sites": [["Sr", "1a", 0, 0, 0], ["Ni", "1d", "1/3", "2/3", 0.5], ["Te", "1f", "2/3", "1/3", 0.5], ["O", "6l", 0.0079, 0.3811, 0.6956]], "relaxed_in": "r²SCAN+U (U = 2.4 eV on Ni)", "starting_structure": "a calculated one from the Alexandria database"}, "values": {"gap_slope_with_pressure_meV_per_GPa": 13.3, "gap_slope_with_log_volume_eV": -1.41, "least_direct_gap_slope_with_log_volume_eV": -1.52, "hydrostatic_bulk_modulus_GPa": 105}, "ground_state": {"method": "r²SCAN+U", "program": "dft", "energy_above_hull_meV_per_atom": 5, "band_gap_eV": 1.94, "band_gap_with_spin_orbit_eV": 1.92, "magnetic_order": "none"}, "notes_on_the_results": {"notes": ["With 2% less and more volume (steps of 0.02 in ln V), and the shape and atoms relaxed, the pressure changes by +2.21 and −2.00 GPa, which is a bulk modulus of 105 GPa. Each 1% of volume changes a by 0.20% and c by 0.59%.", "The r²SCAN+U gap changes by +28 meV when squeezed and by −28 meV when stretched, so dE/d ln V is −1.41 eV and dE/dP is 13.3 meV per GPa.", "The least direct gap changes by +31 meV when squeezed and by −30 meV when stretched, so its dE/d ln V is −1.52 eV and its dE/dP is 14.4 meV per GPa."]}, "run_times": {"this_property": ["r²SCAN+U relaxation in a fixed cell, 5 runs (9 atoms, 448 k-points): from 8 s (1 step) to 13 s (2 steps) on 16 vCPUs (AMD EPYC), summing to 58 s.", "r²SCAN+U single point with band energies, 3 runs (9 atoms, 448 k-points, bands at 39 k-points): 24 to 25 s each on 4 vCPUs (AMD EPYC), summing to 73 s.", "Together these used 20 vCPU-minutes."]}}